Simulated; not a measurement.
{"formula": "SrPtZn2Ga", "space_group": "Imm2", "property": "plasma frequency and Fermi velocity", "method": {"name": "r²SCAN", "program": "The DFT code and BoltzTraP2 26.3.1", "known_error": "In our tests on 28 metals, its plasma frequencies missed the measured ones by 13% in the median and were mostly too high, most of all in the magnets Fe and FeSn, at 1.7 and 2.6 times the measured."}, "notes": ["BoltzTraP2 interpolated the bands from 787 irreducible k-points. The sums over the Fermi surface are at 300 K, without spin–orbit coupling. The plasma frequency is Drude's, unscreened. All electrons are taken to have one mean free path λ, which isn't calculated. Correlations that make electrons heavier are left out."], "values": {"plasma_frequency_eV": 5.46, "rms_fermi_velocity_1e5_m_per_s": 7.82, "resistivity_times_mean_free_path_1e-16_ohm_m2": 13.5, "lowest_plasma_frequency_eV": 4.63, "highest_plasma_frequency_eV": 5.98, "resistivity_times_mean_free_path_along_best_axis_1e-16_ohm_m2": 11.2, "resistivity_times_mean_free_path_along_worst_axis_1e-16_ohm_m2": 20.2}, "structure": {"cell": {"a": 4.392, "b": 4.406, "c": 10.292}, "sites": [["Sr", "2a", 0, 0, 0], ["Pt", "2b", 0, 0.5, 0.2466], ["Zn", "2a", 0, 0, 0.3731], ["Zn", "2b", 0, 0.5, 0.751], ["Ga", "2a", 0, 0, 0.6274]], "relaxed_in": "r²SCAN", "starting_structure": "a calculated one from the Alexandria database"}, "ground_state": {"method": "r²SCAN", "program": "dft", "energy_above_hull_meV_per_atom": 78, "magnetic_order": "none"}, "notes_on_the_results": {"notes": ["The plasma frequency is 5.98 eV along a, 5.66 along b and 4.63 along c, with a root mean square of 5.46. On their own k-mesh, these sums have 0.37 states per eV and atom at the Fermi level.", "The resistivity times λ is 11.2 × 10⁻¹⁶ Ω m² along a, 11.9 along b and 20.2 along c, with a harmonic mean of 13.5."]}, "run_times": {"this_property": ["r²SCAN single point with band energies, 4 runs (5 atoms, 480 k-points): from 23 s (bands at 152 k-points) to 34 s (bands at 320 k-points) on 4 vCPUs (AMD EPYC), summing to 1.9 min.", "r²SCAN single point with band energies (5 atoms, 480 k-points, bands at 787 k-points): 13 s on 16 vCPUs (AMD EPYC).", "BoltzTraP2, band interpolation and Boltzmann transport, 3 runs (5 atoms, 4 bands): from 11 s (152 irreducible k-points) to 13 s (787 irreducible k-points) on 4 vCPUs (Intel Xeon), summing to 37 s.", "Together these used 13 vCPU-minutes."]}}